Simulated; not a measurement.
{"formula": "Ag3Au2Ga3", "space_group": "Cmcm", "property": "relaxed structure and formation energy", "method": {"name": "r²SCAN", "program": "dft", "known_error": "On alloys and other crystals with few anions or none in our tests, it missed measured formation enthalpies by 0.05 eV per atom and volumes by 1.5% on average. Its competing phases and elements may have used any of our builds. Put on one zero, their energies agreed within 0.13 meV per atom in nine of ten, but about one magnetic run in fifty ended in another state."}, "notes": ["A learned potential took the relaxation's first steps, and DFT finished it. No distortion of lower symmetry was looked for, except any that an order of spins or orbitals brings, so the crystal may be unstable against one.", "The values with spin–orbit coupling rest on a further run, with no atom moved. All the others leave it out.", "The hull is built from a list of measured and predicted phases of these elements, in the same method. Most of those were relaxed by a learned potential and then loosely by DFT, which in a few left the potential's cell as it was.", "In our tests the cohesive energies of 22 transition metals missed by 0.4 eV per atom on average, and a compound carries its elements' errors in proportion.", "The states at the Fermi level are averaged over about 0.1 eV.", "A label such as Ag1 counts that element's sites, in the structure's order.", "The formation energy is relative to fcc Ag, fcc Au and α-Ga.", "Our list of phases has no other structure of this formula, so none was compared."], "structure": {"cell": {"a": 3.091, "b": 10.553, "c": 16.988}, "sites": [["Ag", "4c", 0, 0.1268, 0.25], ["Ag", "8f", 0, 0.4735, 0.1342], ["Au", "8f", 0, 0.2585, 0.6151], ["Ga", "4c", 0, 0.8595, 0.25], ["Ga", "8f", 0, 0.1201, 0.015]], "relaxed_in": "r²SCAN", "before_relaxation": {"source": "a calculated one from the Alexandria database", "space_group": "Cmcm", "cell": {"a": 3.074, "b": 10.752, "c": 17.245}, "sites": [["Ag", "4c", 0, 0.1266, 0.25], ["Ag", "8f", 0, 0.4752, 0.131], ["Au", "8f", 0, 0.258, 0.6167], ["Ga", "4c", 0, 0.8642, 0.25], ["Ga", "8f", 0, 0.1206, 0.0125]]}}, "values": {"formation_energy_eV_per_atom": -0.074, "energy_above_hull_meV_per_atom": 68, "cohesive_energy_eV_per_atom": 3.07, "band_gap_eV": 0.0, "states_at_fermi_level_per_eV_per_atom": 0.26, "unenhanced_sommerfeld_coefficient_mJ_per_K2_per_mol_of_atoms": 0.61, "density_g_per_cm3": 11.11, "volume_Å3_per_atom": 17.31, "magnetic_order": "none", "formation_energy_with_spin_orbit_eV_per_atom": -0.081, "band_gap_with_spin_orbit_eV": 0.0, "states_at_fermi_level_with_spin_orbit_per_eV_per_atom": 0.26, "dimensions_of_bonding": 3, "is_polar": false, "nearest_neighbours_Å": {"Ga–Ga": 2.58, "Au–Ga": 2.61, "Ag–Ga": 2.78}, "neighbours": {"Ag1": "3 Ga (1 at 2.82 and 2 at 2.90 Å), 6 Ag (4 at 2.98 and 2 at 3.09 Å) and 4 Au at 3.02 Å", "Ag2": "6 Ga (2 at 2.78, 2 at 2.98 and 2 at 3.13 Å), 3 Au (1 at 2.85 and 2 at 2.91 Å) and 4 Ag (2 at 2.98 and 2 at 3.09 Å)", "Au": "4 Ga (1 at 2.61, 2 at 2.63 and 1 at 2.65 Å), 5 Ag (1 at 2.85, 2 at 2.91 and 2 at 3.02 Å) and 2 Au at 3.09 Å", "Ga1": "2 Au at 2.61 Å, 7 Ag (4 at 2.78, 1 at 2.82 and 2 at 2.90 Å) and 2 Ga at 3.09 Å", "Ga2": "5 Ga (1 at 2.58, 2 at 3.09 and 2 at 3.19 Å), 3 Au (2 at 2.63 and 1 at 2.65 Å) and 4 Ag (2 at 2.98 and 2 at 3.13 Å) [distorted anticuboctahedron]"}, "lowest_mixture_of_other_formulas": [{"formula": "AuGa2", "space_group": "Fm-3m", "share_of_atoms": 0.562, "formation_energy_eV_per_atom": -0.225, "structure_is_from": "the Materials Project"}, {"formula": "Ag8Au", "space_group": "I4/mmm", "share_of_atoms": 0.338, "formation_energy_eV_per_atom": -0.03, "structure_is_from": "Alexandria"}, {"formula": "Ag3Au", "space_group": "Pm-3m", "share_of_atoms": 0.1, "formation_energy_eV_per_atom": -0.059, "structure_is_from": "the Materials Project"}], "energy_above_that_mixture_meV_per_atom": 68}, "notes_on_the_results": {"notes": ["No lower state came from starting with parallel spins.", "Its electrons could fill whole bands, but these overlap the next by at least 1.63 eV."]}, "run_times": {"relaxation_and_ground_state": ["The learned potential PET-MAD, first guess at the structure, which DFT may not use (16 atoms): 14 s on 4 vCPUs (AMD EPYC).", "r²SCAN single point, 2 runs (16 atoms): 19 s (40 k-points, spin-polarised) and 21 s (160 k-points, light settings) on 4 vCPUs (Intel Xeon).", "r²SCAN single point, 3 runs (16 atoms): from 16 s (160 k-points, spin-polarised, light settings) to 22 s (441 k-points) on 16 vCPUs (Intel Xeon), summing to 54 s.", "r²SCAN relaxation, 2 runs (16 atoms): 24 s (160 k-points, 5 steps) and 66 s (441 k-points, 4 steps) on 16 vCPUs.", "r²SCAN single point with band energies (16 atoms, 216 k-points, bands at 170 k-points): 60 s on 16 vCPUs (Intel Xeon).", "r²SCAN single point with density of states (16 atoms, 96 k-points, 768-point k-mesh for the density of states): 28 s on 16 vCPUs (Intel Xeon).", "r²SCAN+SOC single point with density of states (16 atoms, 96 k-points, 768-point k-mesh for the density of states): 92 s on 16 vCPUs (Intel Xeon).", "Together these used 90 vCPU-minutes."]}}